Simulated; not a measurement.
{"formula": "C6H6NNaO3S", "space_group": "P2_1/c", "property": "point defect", "of": {"defect": "C vacancy", "site": ["C", "4e", 0.4204, 0.5002, 0.8051]}, "method": {"name": "HSE06 supercell at one k-point, with the atoms held where r²SCAN+rVV10 left them after a search in PBEsol, and corrected for its size", "program": "VASP 6.6.1, with our DFT code for the band gap and the permittivities, and pydefect 0.10.1 for the correction"}, "notes": ["The remaining notes are on the crystal's structure and ground state.", "The gap in r²SCAN+rVV10 is typically 20 to 30% too narrow, by our tests."], "caution": "Some of these results are doubtful; see the notes after them.", "values": {"stable_charges": null, "transition_levels": null}, "structure": {"cell": {"a": 13.812, "b": 4.894, "c": 11.263, "beta": 98.41}, "sites": [["Na", "4e", 0.054, 0.0163, 0.134], ["C", "4e", 0.2431, 0.4999, 0.8924], ["C", "4e", 0.2557, 0.1759, 0.2969], ["C", "4e", 0.3188, 0.6688, 0.9445], ["C", "4e", 0.3456, 0.1692, 0.2533], ["C", "4e", 0.4081, 0.6682, 0.9017], ["C", "4e", 0.4204, 0.5002, 0.8051], ["O", "4e", 0.0653, 0.6667, 0.8329], ["O", "4e", 0.0888, 0.242, 0.4555], ["O", "4e", 0.1391, 0.7015, 0.043], ["N", "4e", 0.1799, 0.1629, 0.7434], ["H", "4e", 0.1373, 0.0795, 0.7999], ["H", "4e", 0.1965, 0.0245, 0.6826], ["H", "4e", 0.3061, 0.6973, 0.5174], ["H", "4e", 0.3556, 0.1982, 0.6787], ["H", "4e", 0.4673, 0.7027, 0.443], ["H", "4e", 0.4896, 0.4985, 0.7703], ["S", "4e", 0.1257, 0.5327, 0.9353]], "relaxed_in": "r²SCAN+rVV10", "starting_structure": "a measured one from the Crystallography Open Database"}, "ground_state": {"method": "r²SCAN+rVV10", "program": "our DFT code", "energy_above_hull_meV_per_atom": 165, "magnetic_order": "none"}, "notes_on_the_results": {"notes": ["Charges from +2 to −2 were calculated, in a supercell of 144 atoms whose images lie 9.8 Å apart. There, at one mean-value k-point, away from Γ, VASP relaxed ten defect structures with PBEsol, and then, with r²SCAN+rVV10, the best at each charge that the defect held. A relaxation stops, often at its first step in the second functional, once it is predicted to gain under 4 meV more in the first or 8 meV in the second, and that gain is counted. One that runs out of steps may have up to 50 meV left. The size correction (after Kumagai and Oba) uses a static permittivity of 3.8 to 4.6 by axis. Of two sites it is on the one that is lowest at a charge of 0, by 0.00 eV in PBEsol. Its other charges were started only there, and on another site its levels may differ. Of the six sites that C has, only three were calculated.", "VASP then ran HSE06 on four of the defect's structures and on the perfect cell, with the atoms held. Those are the states that were stable in r²SCAN or might become so, and the hybrid hasn't tested any other charge. The valence-band top is the perfect cell's highest level, moved by r²SCAN's step from its k-point to the true top, and the gap of 4.1 eV is HSE06's by our DFT code.", "Its levels in HSE06 aren't settled, since not every run finished soundly.", "Counting from the valence-band top, the study from r²SCAN+rVV10's energies, in the same gap, has (0/−2) at 3.79 eV. Not all of that study's levels are settled.", "These further numbers aren't settled. By HSE06's own states, at 0, −1 and −2, (0/−2) lies 0.28 eV below the conduction-band bottom.", "The remaining notes are on the crystal's structure and ground state.", "Its volume ends 5% smaller than in the measured structure from which it began. The calculation leaves out thermal and zero-point expansion."], "on_the_method": {"known_error": "This sort of defect wasn't checked systematically, but donors' levels deeper than 0.1 eV were 0.3 eV from measured ones on average, and anion vacancies' 0.5 eV."}}, "run_times": {"this_property": ["Our DFT code, r²SCAN single point, 2 runs (72 atoms): 10 s (12 k-points) and 28 s (60 k-points) on 16 vCPUs (AMD EPYC).", "Our DFT code, r²SCAN single point with band energies, 3 runs (72 atoms): from 16 s (30 k-points, bands at 4 k-points) to 30 s (12 k-points, bands at 36 k-points) on 16 vCPUs (AMD EPYC), summing to 76 s.", "Our DFT code, HSE06 single point with band energies (72 atoms, 8 k-points, bands at 5 k-points): 3.6 min on 32 vCPUs (AMD EPYC).", "Our DFT code, r²SCAN DFPT Γ-point phonons, permittivity and Born charges with their ground state (72 atoms, 12 k-points, further k-points of its own for the field's response): 4.0 min on 16 vCPUs (AMD EPYC).", "pydefect, finite-size charge corrections, 13 runs: 2 to 4 s each on 4 vCPUs, summing to 37 s.", "Its runs, timed or not, include those on the perfect crystal, and the semilocal search for the defect's structures."]}}